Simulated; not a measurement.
{"material": "amorphous Sb₅₄Te₄₆", "nominal_atomic_percent": {"Sb": 54.0, "Te": 46.0}, "how_its_cells_were_made": "A learned potential (a NEP) cooled 6 melts of about 100 atoms (starting temperature 1200 K) at 2.1 K/ps, under 0.3 GPa, and another, PET-MAD, annealed them. VASP, in r²SCAN+rVV10 without spin, then relaxed each glass's atoms and volume at 0 K. The melts were cooled under a load, which was chosen to bring six trial glasses near their measured densities. So fast a quench leaves more disorder than a real glass has, and the composition may really crystallise or unmix.", "cell": "Number 5 of 6. One cell's values scatter about the glass's.", "atoms_in_the_cell": {"Sb": 54, "Te": 46}, "structure": {"method": "A learned potential's quench, last relaxed in r²SCAN+rVV10 by our DFT code.", "cubic_cell_side_angstrom": 15.114, "positions_angstrom": {"Sb": [[10.55, 9.34, 11.37], [4.66, 0.88, 11.84], [5.05, 6.21, 0.19], [9.93, 12.47, 14.54], [5.75, 5.93, 3.97], [10.76, 12.11, 3.15], [14.56, 12.49, 12.8], [0.82, 8.39, 11.59], [14.56, 2.49, 9.22], [13.97, 0.55, 4.5], [3.06, 12.5, 5.68], [8.29, 8.64, 14.71], [6.53, 14.13, 13.21], [5.05, 12.94, 7.78], [7.94, 7.6, 8.67], [6.29, 13.19, 3.43], [15.04, 5.91, 8.37], [2.48, 4.23, 6.53], [0.31, 13.61, 8.17], [5.55, 9.1, 0.48], [1.09, 9.26, 0.49], [2.18, 3.8, 2.4], [8.66, 14.42, 6.98], [6.26, 8.25, 11.41], [11.45, 0.68, 9.2], [8.42, 1.18, 0.45], [13.49, 7.61, 10.17], [3.79, 0.87, 1.0], [5.62, 3.64, 12.52], [2.01, 0.8, 13.75], [13.96, 5.7, 12.36], [4.24, 6.67, 6.42], [14.72, 1.18, 0.33], [10.19, 14.79, 11.63], [0.44, 11.0, 4.04], [11.93, 10.85, 0.83], [8.02, 10.36, 12.4], [6.87, 1.19, 9.95], [12.61, 3.45, 11.16], [10.13, 0.15, 4.61], [14.57, 7.49, 5.93], [9.29, 2.32, 8.07], [10.11, 8.1, 2.58], [6.08, 8.95, 6.94], [10.05, 3.58, 14.95], [9.42, 7.03, 6.28], [3.55, 2.59, 8.76], [1.49, 12.01, 1.48], [9.69, 3.99, 3.69], [4.14, 14.93, 4.5], [4.19, 9.51, 13.15], [10.14, 4.44, 9.89], [1.76, 9.87, 7.92], [13.53, 5.28, 1.58]], "Te": [[1.36, 11.01, 10.64], [7.69, 4.73, 5.83], [7.59, 12.02, 5.9], [5.64, 0.68, 6.76], [8.4, 11.3, 1.58], [0.85, 0.75, 6.52], [10.88, 14.78, 0.81], [2.2, 8.29, 5.22], [12.2, 1.56, 13.19], [11.27, 2.46, 5.97], [0.34, 3.88, 14.94], [5.13, 11.98, 11.95], [7.84, 13.6, 10.24], [2.16, 13.13, 13.53], [11.65, 5.67, 7.8], [4.23, 3.31, 4.54], [3.51, 5.56, 13.0], [13.97, 12.89, 0.64], [8.45, 5.36, 1.45], [14.23, 8.93, 2.52], [4.71, 10.19, 9.03], [11.72, 11.89, 11.47], [2.34, 7.3, 9.16], [7.88, 1.35, 3.28], [11.27, 13.45, 7.7], [11.21, 9.77, 4.68], [13.51, 12.82, 4.88], [15.1, 4.29, 4.11], [5.64, 4.31, 9.55], [12.0, 2.87, 1.87], [14.47, 15.01, 10.49], [7.64, 8.39, 4.09], [5.06, 13.51, 0.55], [14.2, 9.75, 13.6], [9.62, 9.86, 8.77], [5.63, 2.92, 0.49], [8.68, 2.21, 11.97], [1.61, 3.5, 10.75], [7.75, 6.39, 12.96], [2.97, 6.55, 2.1], [4.41, 11.0, 3.69], [12.05, 6.48, 14.27], [14.0, 9.74, 7.54], [2.82, 13.91, 9.44], [1.06, 0.51, 2.73], [11.63, 6.16, 4.03]]}}, "density": {"method": "The volume that VASP's r²SCAN+rVV10 gave after the learned potential's quench.", "known_error": "It was about 4% under the measured density in 32 chalcogenide glasses and films.", "g_per_cm3": 5.99}, "thermal_conductivity": {"method": "Calculated by the harmonic theory of Allen and Feldman, in r²SCAN+rVV10 without spin, by our plane-wave PAW DFT code. That relaxed the cell's atoms again at its volume, to 0.003 eV/Å, and found its force constants by perturbation theory, at 300 eV and Γ. They were interpolated to 4×4×4 wavevectors. The long-ranged forces of the Born charges are left out in this cell, where the filled and empty levels at that k-point, which may be a defect's, lie within 0.5 eV, and the levels there are smeared by 0.05 eV. A mode's diffusivity sums its couplings to the others by the heat flux, and we gave that sum's delta function a Gaussian's standard deviation of 0.27 meV, which is four spacings of the lower half of the modes. The modes have Bose–Einstein statistics, and the structure is frozen at every temperature. Anharmonicity, the long free paths of sound waves, any electrons' heat and a film's interfaces are left out.", "known_error": "It usually reads low, and it failed its check on changes. For about 35 chalcogenide glasses and films at room temperature, it gave a median of about 0.75 of the measured value, and 0.6 to 1.15 for eight in ten. Most bulk selenides read about 0.7, as did Ge₂Sb₂Te₅, the best-measured film, while one laboratory's films and two Te-rich glasses mostly read high. It followed the changes among bulk Ge–Ga–Se glasses, but among like tellurides it did worse than assuming none. Other temperatures are unchecked, and many such glasses soften or crystallise below 600 K.", "at_300_k_w_per_m_k": 0.157, "along_x_y_and_z_at_300_k_w_per_m_k": [0.155, 0.147, 0.167], "by_temperature_w_per_m_k": {"100 K": 0.146, "150 K": 0.152, "200 K": 0.155, "250 K": 0.156, "300 K": 0.157, "400 K": 0.157, "500 K": 0.158, "600 K": 0.158}}, "notes_on_the_results": {"remarks": ["6 of the 6 melts showed Bragg peaks at first, and ended amorphous only when cooled again, faster."]}, "run_times": ["r²SCAN+rVV10 relaxation, perturbation theory and Allen–Feldman sums in our DFT code (100 atoms): 3,529 s on 16 vCPUs (AMD EPYC)."]}